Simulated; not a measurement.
{"formula": "Sr2PtN2", "space_group": "I4/mmm", "property": "dielectric response", "method": {"name": "r²SCAN finite displacements for the vibrations and the Born charges, by forces and Berry phases, and HSE06 perturbation theory for the electronic permittivity, at 0 K, in its magnetic order and averaged over that order's domains", "program": "dft", "known_error": "In our tests of this method on magnetic insulators in which HSE06 gave a value, most of them with a U, the electronic permittivity was typically 5% from the measured one (12 crystals, whose mean errors reached 10%), and the static one typically 7% (15, many measured at room temperature, whose mean errors reached 21%), but no tested crystal had a moment on a 4d or 5d metal."}, "notes": ["Perturbation theory here doesn't take r²SCAN with spin, so the electronic permittivity is HSE06's, on the same structure.", "The indices and the reflectance, at normal incidence, hold well below the gap and above the vibrations, and the polarisability is by Clausius and Mossotti's relation. A single permittivity is a mean over directions, and the single index and the reflectance follow from the mean electronic permittivity. The principal indices are listed lowest first, and the birefringence is their spread.", "Tensors have x along a and y in the plane of a and b, and a Born tensor is that of the atom at its site's listed position, with a row for each direction of the field.", "The listed frequencies are harmonic, at Γ and transverse, with each degenerate set given once. Stability away from Γ wasn't calculated.", "The remaining notes are on the crystal's structure and ground state.", "The ground state's two gaps alone don't show whether spin–orbit coupling has inverted the bands.", "The magnetic orders were compared without spin–orbit coupling, which is strong on Pt, and can change which is lowest.", "r²SCAN can choose the wrong magnetic order, or give one to a crystal that really has none."], "caution": "Some of these results are doubtful; see the notes after them.", "structure": {"cell": {"a": 3.859, "c": 12.813}, "sites": [["Sr", "4e", 0, 0, 0.3516], ["Pt", "2a", 0, 0, 0], ["N", "4e", 0, 0, 0.1493]], "relaxed_in": "r²SCAN", "starting_structure": "a calculated one from the Materials Project"}, "values": {"static_permittivity": 17.0, "electronic_permittivity": 7.2, "ionic_permittivity": 9.79, "refractive_index": 2.68, "principal_refractive_indices": [2.391, 2.391, 3.189], "birefringence": 0.798, "reflectance_below_the_gap": 0.209, "electronic_polarisability_Å3_per_formula_unit": 15.3, "static_permittivity_tensor": [[13.5, 0, 0], [0, 13.5, 0], [0, 0, 23.9]], "electronic_permittivity_tensor": [[5.72, 0, 0], [0, 5.72, 0], [0, 0, 10.2]], "born_charges_e": [{"site": "Sr", "mean": 2.77, "tensor": [[2.59, 0, 0], [0, 2.59, 0], [0, 0, 3.15]]}, {"site": "Pt", "mean": -0.41, "tensor": [[-2.06, 0, 0], [0, -2.06, 0], [0, 0, 2.88]]}, {"site": "N", "mean": -2.57, "tensor": [[-1.56, 0, 0], [0, -1.56, 0], [0, 0, -4.59]]}], "infrared_active_frequencies_cm-1": [114, 136, 288, 621], "permittivity_that_each_adds": [3.61, 3.29, 1.59, 1.3], "other_optical_frequencies_cm-1": [110, 176, 239, 743], "highest_polar_longitudinal_frequency_cm-1": 734}, "ground_state": {"method": "r²SCAN", "program": "dft", "energy_above_hull_meV_per_atom": 5, "magnetic_order": "antiferromagnetic"}, "notes_on_the_results": {"notes": ["Of the 9.79 that the ions add to the mean permittivity, 3.61 comes from the vibration at 114 cm⁻¹ (kinetic energy 52% Sr and 48% Pt), 3.29 from that at 136 cm⁻¹ (56% Sr and 39% Pt) and 1.59 from that at 288 cm⁻¹ (93% N). The polar vibrations' mean frequency, weighted by what each adds and taken over inverse squares, is 143 cm⁻¹.", "The lowest optical vibration's kinetic energy is 96% Sr, and the highest one's 100% N.", "Spin–orbit coupling may invert the bands, and these values, which leave it out, could then be far off.", "Where the gap without exact exchange is narrow or closed, as it is here, HSE06's electronic permittivity can be far off.", "Whether it has a gap depends on its magnetic state, since it is a metal in at least one other that was tried.", "The structure's symmetry forbids piezoelectricity.", "A comparison in PBEsol, with a U of 2.5 eV on Pt, on the crystal relaxed again, gave no result. In PBEsol+U the crystal has no gap, so it screens a steady field completely. That relaxation, and any run in PBEsol with phonons or Berry phases, count in this record's times, but not in its values.", "The remaining notes are on the crystal's structure and ground state.", "Without a U, the gap in r²SCAN of a compound with moments on an open d shell can be several times too narrow."]}, "run_times": {"this_property": ["r²SCAN finite-difference Γ-point phonons with their ground state (10 atoms, 200 k-points, spin-polarised): 88 s on 16 vCPUs (AMD EPYC).", "r²SCAN single point with Berry-phase polarisation, 9 runs (10 atoms, 7×7×7 k-mesh, spin-polarised): 7 to 35 s each on 16 vCPUs (AMD EPYC), summing to 2.8 min.", "HSE06 single point (10 atoms, 48 k-points, spin-polarised): 19 s on 16 vCPUs (AMD EPYC).", "HSE06 DFPT permittivity and Born charges with their ground state (10 atoms, 48 k-points, further k-points of its own for the field's response, spin-polarised): 6.6 min on 32 vCPUs (AMD EPYC).", "PBEsol+U single point, 6 runs (10 atoms, spin-polarised): from 7 s (36 k-points, light settings) to 11 s (75 k-points) on 4 vCPUs (AMD EPYC), summing to 55 s.", "PBEsol+U single point (10 atoms, 504 k-points, spin-polarised): 8 s on 16 vCPUs (AMD EPYC).", "PBEsol+U search for the lowest filling of the orbitals, 2 runs (10 atoms, 3×3×3 k-mesh, spin-polarised, light settings): 4 s each on 4 vCPUs (AMD EPYC).", "PBEsol+U relaxation, 2 runs (10 atoms, spin-polarised): 11 s (120 k-points, 6 steps) and 11 s (200 k-points, 3 steps) on 16 vCPUs (AMD EPYC).", "PBEsol+U single point with band energies, 3 runs (10 atoms, 504 k-points, spin-polarised): from 10 s (bands at 8 k-points) to 26 s (bands at 643 k-points) on 16 vCPUs (AMD EPYC), summing to 51 s.", "Together these used 5.2 vCPU-hours."]}}